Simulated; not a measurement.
{"formula": "YAgO2", "space_group": "P6_3/mmc", "property": "Seebeck coefficient against doping and temperature", "of": {"carriers": "electrons"}, "method": {"name": "Boltzmann equation at a constant relaxation time, on r²SCAN's bands with spin–orbit coupling", "program": "The DFT code and BoltzTraP2 26.3.1", "known_error": "In our only tests with gaps over 1 eV in r²SCAN, on three oxides and TiCoSb, whose gaps reach 2.2 eV, it fell short of all 14 measured coefficients, typically by a third. Our checks add no k-points between the lines that a note describes, so a value can occasionally be off by several times what they show, above all where many bands cross near an edge, as in a supercell."}, "notes": ["Each mass is that of one parabolic band with as many electrons and the same conductivity or Seebeck coefficient.", "The values without an axis are for grains of all orientations side by side.", "While one sign of carrier conducts, the coefficient depends on how the relaxation time changes with energy, and not on its length. The second set of values has scattering in proportion to the density of states, which in doped crystals missed measurements by more, nearly always falling short, and sometimes had the wrong sign.", "The highest power factor is sought among the dopings of 10¹⁷ to 10²¹ per cm³ that give the coefficient the carriers' own sign, and leave the Fermi level within 0.5 eV of the gap.", "Doping only moves the Fermi level in the static crystal's bands, which is crude at 10²¹ per cm³. Phonon drag and polarons are left out, and whether the crystal can be so doped or so heated isn't calculated.", "The remaining notes are on the crystal's structure and ground state.", "r²SCAN puts Cu's and Ag's filled d levels too high, so such a compound's gap is typically 0.8 to 1.5 eV too narrow, and can close."], "values": {"net_doping_per_cm3": [1e+18, 1e+19, 1e+20, 1e+21], "seebeck_coefficient_microvolt_per_K": {"300 K": [-445, -252, -94, -27], "600 K": [-539, -342, -160, -50], "900 K": [-596, -398, -210, -78]}, "seebeck_coefficient_with_scattering_by_density_of_states_microvolt_per_K": {"300 K": [-397, -206, -60, -9], "600 K": [-485, -289, -112, -9], "900 K": [-536, -339, -152, -14]}, "seebeck_coefficient_by_axis_microvolt_per_K": {"a": {"300 K": [-445, -252, -92, -23], "600 K": [-537, -340, -158, -44], "900 K": [-593, -395, -207, -75]}, "c": {"300 K": [-446, -252, -95, null], "600 K": [-540, -344, -162, -53], "900 K": [-598, -401, -212, -80]}}, "conductivity_over_relaxation_time_1e18_per_ohm_m_s": {"300 K": [0.043, 0.43, 4.1, 31], "600 K": [0.041, 0.4, 3.9, 29], "900 K": [0.038, 0.37, 3.6, 26]}, "conductivity_over_relaxation_time_by_axis_1e18_per_ohm_m_s": {"a": {"300 K": [0.029, 0.28, 2.7, 19], "600 K": [0.027, 0.26, 2.5, 18], "900 K": [0.024, 0.24, 2.3, 16]}, "c": {"300 K": [0.073, 0.73, 6.9, null], "600 K": [0.069, 0.69, 6.6, 52], "900 K": [0.064, 0.64, 6.2, 47]}}, "fermi_level_above_the_conduction_band_bottom_eV": {"300 K": [-0.07, 0.0, 0.1, 0.42], "600 K": [-0.19, -0.07, 0.08, 0.41], "900 K": [-0.34, -0.16, 0.04, 0.38]}, "conductivity_mass_in_electron_masses": {"300 K": [0.65, 0.65, 0.69, 0.92], "600 K": [0.69, 0.7, 0.73, 0.97], "900 K": [0.75, 0.75, 0.78, 1.1]}, "seebeck_mass_in_electron_masses": {"300 K": [0.69, 0.69, 0.72, 0.91], "600 K": [0.71, 0.71, 0.73, 0.84], "900 K": [0.74, 0.74, 0.75, 0.9]}, "highest_power_factor_over_relaxation_time_1e10_W_per_m_K2_s": {"300 K": 3.7, "600 K": 10, "900 K": 18}, "doping_at_that_power_factor_per_cm3": {"300 K": 5e+19, "600 K": 1e+20, "900 K": 3e+20}, "seebeck_coefficient_at_that_power_factor_microvolt_per_K": {"300 K": -131, "600 K": -137, "900 K": -136}, "gap_of_these_bands_eV": 2.86}, "structure": {"cell": {"a": 3.504, "c": 12.408}, "sites": [["Ag", "2c", "1/3", "2/3", 0.25], ["Y", "2a", 0, 0, 0], ["O", "4f", "1/3", "2/3", 0.0841]], "relaxed_in": "r²SCAN", "starting_structure": "a calculated one from the Materials Project"}, "ground_state": {"method": "r²SCAN", "program": "dft", "energy_above_hull_meV_per_atom": 0, "magnetic_order": "none"}, "notes_on_the_results": {"notes": ["The bands have a gap of 2.86 eV, against a gap of 2.89 eV without spin–orbit coupling.", "The sums count the calculated bands' states within 1.2 eV of the band edges, with BoltzTraP2's limit on the Fermi function's argument (fd._FD_XMAX) set to 60. For the second set, our script finds the mean squared velocity at each energy in bins of 0.005 meV, on up to eight randomly shifted k-meshes.", "BoltzTraP2 interpolated the bands from 301 k-points that symmetry leaves distinct, and misses further points near the edges by about 1 meV. The crystal's lattice planes lie up to 12.4 Å apart, so each k-point near a band edge was put on a line of 12 across the zone, at right angles to those planes. As a check, the sums were repeated with lines of half as many, and with a Fourier series that is smoother from one line to the next, each time with other random shifts. That changes the given tables of Seebeck coefficients and conductivities by 5% or less, with a coefficient's size taken as at least 86 μV/K and at most 500. Any that it changes by over 5%, or doesn't give, is null, as is an axis's coefficient wherever its conductivity is. So is any mass or power factor that rests on one, or itself changes by over 10%, or whose best doping isn't settled."]}, "run_times": {"this_property": ["r²SCAN+SOC single point with band energies, 2 runs (8 atoms, 98 k-points): 6 s (bands at 32 k-points) and 12 s (bands at 122 k-points) on 16 vCPUs (AMD EPYC).", "r²SCAN+SOC single point with band energies (8 atoms, 98 k-points, bands at 18 k-points): 15 s on 4 vCPUs (Intel Xeon).", "r²SCAN+SOC single point with band energies (8 atoms, 98 k-points, bands at 175 k-points): 37 s on 4 vCPUs (Intel Xeon).", "BoltzTraP2, band interpolation and Boltzmann transport, 3 runs (8 atoms, 8 bands): from 13 s (301 irreducible k-points) to 18 s (199 irreducible k-points) on 4 vCPUs (AMD EPYC), summing to 45 s.", "Together these used 11 vCPU-minutes."]}}